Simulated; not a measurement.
{"formula": "ZrZn2Ge", "space_group": "I4/mmm", "property": "electric field gradients and quadrupole couplings", "method": {"name": "r²SCAN", "program": "dft", "known_error": "In our tests on 74 crystals, 83 quadrupole couplings of various elements lay typically 10% from the measured ones, and within 25% four times in five, though small ones can be far off."}, "notes": ["The gradients are for atoms at rest. Vzz is the tensor's principal value of largest size. A coupling is the size of eQVzz/h, for the isotope's tabulated quadrupole moment Q (Stone, IAEA, INDC(NDS)-0833, 2021). A site's number counts its element's sites in the structure's order."], "caution": "Some of these results are doubtful; see the notes after them.", "structure": {"cell": {"a": 3.941, "c": 17.214}, "sites": [["Zr", "4e", 0, 0, 0.126], ["Zn", "4c", 0, 0.5, 0], ["Zn", "4e", 0, 0, 0.4001], ["Ge", "4d", 0, 0.5, 0.25]], "relaxed_in": "r²SCAN", "starting_structure": "a calculated one from the Alexandria database"}, "values": {"sites": {"Zr": {"Vzz_1e21_V_per_m2": -1.31, "asymmetry": 0.0, "isotope": "91Zr", "quadrupole_coupling_size_MHz": 5.6, "highest_NQR_line_MHz": 1.68}, "Zn1": {"Vzz_1e21_V_per_m2": 4.09, "asymmetry": 0.66, "Vzz_axis": "at right angles to c", "isotope": "67Zn", "quadrupole_coupling_size_MHz": 12.1, "highest_NQR_line_MHz": 3.38}, "Zn2": {"Vzz_1e21_V_per_m2": 7.43, "asymmetry": 0.0, "Vzz_axis": "along c", "isotope": "67Zn", "quadrupole_coupling_size_MHz": 21.9, "highest_NQR_line_MHz": 6.57}, "Ge": {"Vzz_1e21_V_per_m2": -12.2, "asymmetry": 0.0, "isotope": "73Ge", "quadrupole_coupling_size_MHz": 57.7, "highest_NQR_line_MHz": 9.61}}}, "ground_state": {"method": "r²SCAN", "program": "dft", "energy_above_hull_meV_per_atom": 103, "magnetic_order": "none"}, "notes_on_the_results": {"notes": ["At Zr and Ge, a coarser mesh of k-points may change the gradient by up to a quarter, or by 0.04 × 10²¹ V/m² where it is small.", "The remaining notes are on the crystal's structure and ground state.", "Another structure of this formula, one from Alexandria in space group P4/mmm, lies 62 meV per atom below the crystal."]}, "run_times": {"this_property": ["r²SCAN single point with electric field gradients (8 atoms, 3,087 k-points): 15 s on 16 vCPUs (Intel Xeon).", "r²SCAN single point with electric field gradients (8 atoms, 1,600 k-points): 17 s on 4 vCPUs (AMD EPYC).", "Together these used 5.1 vCPU-minutes."]}}